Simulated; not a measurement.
{"formula": "FeRh5Ga6", "space_group": "Immm", "property": "relaxed structure and formation energy", "method": {"name": "r²SCAN", "program": "dft", "known_error": "On magnetic metals in our tests, it missed measured formation enthalpies by 0.08 eV per atom and volumes by 2% on average. Its competing phases and elements may have used any of our builds. Put on one zero, their energies agreed within 0.13 meV per atom in nine of ten, but about one magnetic run in fifty ended in another state."}, "notes": ["A learned potential took the relaxation's first steps, and DFT finished it. No distortion of lower symmetry was looked for, except any that an order of spins or orbitals brings, so the crystal may be unstable against one.", "The hull is built from a list of measured and predicted phases of these elements, in the same method. Most of those were relaxed by a learned potential and then loosely by DFT, which in a few left the potential's cell as it was.", "In our tests the cohesive energies of 22 transition metals missed by 0.4 eV per atom on average, and a compound carries its elements' errors in proportion.", "The states at the Fermi level are averaged over about 0.1 eV.", "A label such as Rh1 counts that element's sites, in the structure's order.", "The formation energy is relative to ferromagnetic bcc Fe, fcc Rh and α-Ga.", "Our list of phases has no other structure of this formula, so none was compared.", "r²SCAN puts the magnetic metals Cr, Fe and Co too low in energy beside many of their compounds, so one that has been made can seem unstable, most of all where that element is among its competing phases. In our tests, the formation energies of CoSb, Co₂P, Zr₂Co, HfCo₂, FeGe, FeSi and Cr₃Si lay about 0.1 to 0.2 eV per atom above measured ones, but those of Pt's alloys with Cr or Fe (CrPt₃, FePt, FePt₃ and Fe₃Pt) lay about as far below.", "r²SCAN can give a metal moments that are too large, or that the real one lacks, and can choose the wrong order."], "values": {"formation_energy_eV_per_atom": -0.597, "energy_above_hull_meV_per_atom": 43, "cohesive_energy_eV_per_atom": 4.67, "band_gap_eV": 0.0, "states_at_fermi_level_per_eV_per_atom": 0.21, "unenhanced_sommerfeld_coefficient_mJ_per_K2_per_mol_of_atoms": 0.51, "density_g_per_cm3": 10.28, "volume_Å3_per_atom": 13.31, "magnetic_order": "antiferromagnetic", "kind_of_order_is_decided_in_this_method": true, "net_moment_μB_per_formula_unit": 0.0, "dimensions_of_bonding": 3, "is_polar": false, "nearest_neighbours_Å": {"Fe–Ga": 2.53, "Rh–Ga": 2.57}, "neighbours": {"Fe": "8 Ga (4 at 2.53 and 4 at 2.54 Å) and 6 Rh (2 at 2.97 and 4 at 3.05 Å)", "Rh1": "8 Ga (4 at 2.57 and 4 at 2.63 Å), 2 Fe at 2.97 Å and 4 Rh at 2.97 Å", "Rh2": "8 Ga (6 at 2.60 and 2 at 2.64 Å) and 6 Rh (2 at 2.96 and 4 at 2.97 Å)", "Rh3": "8 Ga (4 at 2.57, 2 at 2.58 and 2 at 2.61 Å) and 4 Rh (2 at 2.96 and 2 at 2.97 Å)", "Ga1": "2 Fe at 2.54 Å, 6 Rh (2 at 2.60, 2 at 2.61 and 2 at 2.63 Å) and 5 Ga (1 at 2.83 and 4 at 2.96 Å)", "Ga2": "1 Fe at 2.53 Å, 7 Rh at 2.57 to 2.64 Å and 6 Ga at 2.90 to 3.06 Å"}, "lowest_mixture_of_other_formulas": [{"formula": "RhGa", "space_group": "Pm-3m", "share_of_atoms": 0.667, "formation_energy_eV_per_atom": -0.727, "structure_is_from": "the Materials Project"}, {"formula": "Rh3Ga5", "space_group": "P-1", "share_of_atoms": 0.222, "formation_energy_eV_per_atom": -0.633, "structure_is_from": "the Materials Project"}, {"formula": "Fe3Ga", "space_group": "Pm-3m", "share_of_atoms": 0.111, "formation_energy_eV_per_atom": -0.126, "structure_is_from": "the Materials Project"}], "energy_above_that_mixture_meV_per_atom": 43}, "structure": {"cell": {"a": 4.231, "b": 5.936, "c": 12.719}, "sites": [["Fe", "2a", 0, 0, 0], ["Rh", "2d", 0.5, 0, 0.5], ["Rh", "4i", 0, 0, 0.3362], ["Rh", "4j", 0.5, 0, 0.1729], ["Ga", "4h", 0, 0.2619, 0.5], ["Ga", "8l", 0, 0.2443, 0.1629]], "relaxed_in": "r²SCAN", "before_relaxation": {"source": "a calculated one from the Alexandria database", "space_group": "Immm", "cell": {"a": 4.259, "b": 6.023, "c": 12.777}, "sites": [["Fe", "2a", 0, 0, 0], ["Rh", "2d", 0.5, 0, 0.5], ["Rh", "4i", 0, 0, 0.3341], ["Rh", "4j", 0.5, 0, 0.1698], ["Ga", "4h", 0, 0.2608, 0.5], ["Ga", "8l", 0, 0.2444, 0.1627]]}}, "run_times": {"relaxation_and_ground_state": ["The learned potential PET-OMat, first guess at the structure, which DFT may not use (12 atoms): 9 s on 4 vCPUs (Intel Xeon).", "r²SCAN single point, 2 runs (12 atoms): 15 s (320 k-points, light settings) and 18 s (72 k-points, spin-polarised) on 4 vCPUs (AMD EPYC).", "r²SCAN single point, 20 runs (spin-polarised): from 10 s (12 atoms, 243 k-points, light settings) to 80 s (24 atoms, 288 k-points) on 16 vCPUs, summing to 9.3 min.", "r²SCAN relaxation, 4 runs (spin-polarised): from 22 s (12 atoms, 243 k-points, 5 steps) to 61 s (24 atoms, 5×5×5 k-mesh, 5 steps) on 16 vCPUs (AMD EPYC), summing to 2.7 min.", "r²SCAN single point with band energies (24 atoms, 288 k-points, bands at 206 k-points, spin-polarised): 2.2 min on 16 vCPUs (AMD EPYC).", "Together these used 3.8 vCPU-hours."]}}